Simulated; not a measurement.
{"formula": "Cd5GeCl12", "space_group": "C2/m", "property": "relaxed structure and formation energy", "method": {"name": "r²SCAN+rVV10", "program": "dft", "known_error": "On layered crystals in our tests, it missed measured formation enthalpies by 0.08 eV per atom and volumes by 1.9% on average. Its competing phases and elements may have used any of our builds. Put on one zero, their energies agreed within 0.13 meV per atom in nine of ten, but about one magnetic run in fifty ended in another state."}, "notes": ["A learned potential took the relaxation's first steps, and DFT finished it. No distortion of lower symmetry was looked for, except any that an order of spins or orbitals brings, so the crystal may be unstable against one.", "The hull is built from a list of measured and predicted phases of these elements, in the same method. Most of those were relaxed by a learned potential and then loosely by DFT, which in a few left the potential's cell as it was.", "A label such as Cd1 counts that element's sites, in the structure's order.", "The formation energy is relative to hcp Cd, diamond Ge and Cl₂ molecules.", "Our list of phases has no other structure of this formula, so none was compared.", "The gap of a halide in r²SCAN+rVV10 is typically 25 to 35% too narrow, by our tests."], "caution": "Some of these results are doubtful; see the notes after them.", "structure": {"cell": {"a": 6.653, "b": 11.524, "c": 11.854, "beta": 100.78}, "sites": [["Cd", "2a", 0, 0, 0], ["Cd", "4g", 0, 0.3334, 0], ["Cd", "4h", 0, 0.1667, 0.5], ["Ge", "2d", 0, 0.5, 0.5], ["Cl", "4i", 0.2034, 0, 0.6247], ["Cl", "4i", 0.3745, 0, 0.1231], ["Cl", "8j", 0.1258, 0.1666, 0.8772], ["Cl", "8j", 0.2106, 0.3309, 0.6247]], "relaxed_in": "r²SCAN+rVV10", "before_relaxation": {"source": "a calculated one from the Alexandria database", "space_group": "C2/m", "cell": {"a": 6.767, "b": 11.747, "c": 12.917, "beta": 90.07}, "sites": [["Cd", "2a", 0, 0, 0], ["Cd", "4g", 0, 0.3334, 0], ["Cd", "4h", 0, 0.1666, 0.5], ["Ge", "2d", 0, 0.5, 0.5], ["Cl", "4i", 0.1629, 0, 0.6124], ["Cl", "4i", 0.3338, 0, 0.1113], ["Cl", "8j", 0.1662, 0.1666, 0.8888], ["Cl", "8j", 0.1686, 0.3314, 0.6124]]}}, "values": {"formation_energy_eV_per_atom": -1.334, "energy_above_hull_meV_per_atom": 18, "cohesive_energy_eV_per_atom": 2.8, "band_gap_eV": 3.3, "density_g_per_cm3": 3.94, "volume_Å3_per_atom": 24.8, "magnetic_order": "none", "dimensions_of_bonding": 2, "is_polar": false, "nearest_neighbours_Å": {"Cd–Cl": 2.64, "Ge–Cl": 2.68}, "neighbours": {"Cd1, Cd2 and Cd3": "6 Cl at 2.64 Å [CdCl₆ octahedron, angles 87 to 93°]", "Ge": "6 Cl at 2.68 Å [GeCl₆ octahedron, angles 87 to 93°]", "Cl1 and Cl4": "2 Cd at 2.64 Å and 1 Ge at 2.68 Å", "Cl2 and Cl3": "3 Cd at 2.64 Å"}, "shortest_distances_of_other_pairs_Å": {"Cd–Cd": 3.84, "Cd–Ge": 3.84}, "lowest_mixture_of_other_formulas": [{"formula": "CdCl2", "space_group": "R-3m", "share_of_atoms": 0.833, "formation_energy_eV_per_atom": -1.429, "structure_is_from": "the Materials Project"}, {"formula": "GeCl4", "space_group": "P2_1/c", "share_of_atoms": 0.139, "formation_energy_eV_per_atom": -1.155, "structure_is_from": "the Materials Project"}, {"formula": "Ge", "share_of_atoms": 0.028}], "energy_above_that_mixture_meV_per_atom": 18}, "notes_on_the_results": {"notes": ["Through their 6 Cl, Cd1 and Cd2 each share edges with 6 Cd. Through its 6 Cl, Cd3 shares edges with 3 Cd and 3 Ge. Through its 6 Cl, Ge shares edges with 6 Cd.", "The strongest bonds, judged by their lengths, form layers, and the shortest contact between those is Cl–Cl at 3.67 Å.", "No moments survive from a start with parallel spins.", "Whether the band gap is direct is left open, since the calculated cell is nearly 3 copies of a smaller one, whose bands it folds together."]}, "run_times": {"relaxation_and_ground_state": ["The learned potential PET-MAD, first guess at the structure, which DFT may not use (18 atoms): 16 s on 4 vCPUs (Intel Xeon).", "r²SCAN+rVV10 single point (18 atoms, 24 k-points, spin-polarised): 12 s on 16 vCPUs (Intel Xeon).", "r²SCAN+rVV10 relaxation, 3 runs (18 atoms): from 9 s (24 k-points, 2 steps) to 19 s (108 k-points, 2 steps) on 16 vCPUs (Intel Xeon), summing to 47 s.", "r²SCAN+rVV10 single point with band energies, 2 runs (18 atoms, 24 k-points): 11 s (bands at 20 k-points) and 20 s (bands at 77 k-points) on 16 vCPUs (Intel Xeon).", "Together these used 25 vCPU-minutes."]}}